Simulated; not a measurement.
{"formula": "La6Si2PBr3", "space_group": "C2/m", "property": "orbital make-up of the electronic states", "method": {"name": "r²SCAN+rVV10, with Löwdin's projections of the states", "program": "our DFT code", "known_error": "In our tests on 61 crystals, our DFT code and VASP agreed within 0.05 eV on a centre and 1 point on a share nine times in ten, but another choice of orbitals often changes a share by 10 to 60% of itself, and typically moves a centre by 0.1 eV, or by 0.3 for an early metal's d and 0.7 for a metal's p."}, "notes": ["Our DFT code projects the states on free atoms' orbitals, made orthogonal by Löwdin's method, and our own script averages over energy, so counts and shares are approximate.", "A shell's centre is the mean energy of the middle 80% of its filled states, over all its element's atoms, and its marks are the means around their 10% and 90% points. Its count includes its share of the bonds, so a formally empty shell has one too.", "Energies are from the Fermi level, and states are counted down to −12 eV, or −17 for La 5d, Si 3p, P 3p and Br 4p. A shell may have gaps between its marks, so its centre is a mean and needn't be a level. Weight in a distant band can pull a mark far out, and the centre too.", "Densities of states are of both spins, and are converged to about 5%, except beside narrow peaks and in dips. Those at the Fermi level are averaged over about 0.1 eV, so beside a steep edge they take in its tail.", "The rest of the states lies in shells that aren't named, such as most elements' outer s, or in no orbital, as between the atoms. Most metals' empty p shells aren't projected on, so their neighbours' counts and shares take in part of that weight.", "The d shell of La is wide enough to take in part of the neighbours' states, so its weight in the filled states and at the Fermi level can be too high.", "The f shell of La is empty in the free atom, so its count is mixed in from other states, and its weight in the filled states and at the Fermi level depends much on the projection.", "These states are calculated without spin–orbit coupling, which would split Br 4p."], "values": {"filled_shells": {"La 5d": {"electrons_per_atom": 2.1, "centre_eV": -2.33, "lower_mark_eV": -6.7, "upper_mark_eV": -0.3}, "La 4f": {"electrons_per_atom": 0.1, "centre_eV": -2.02, "lower_mark_eV": -6.2, "upper_mark_eV": -0.2}, "Si 3p": {"electrons_per_atom": 2.9, "centre_eV": -1.6, "lower_mark_eV": -2.0, "upper_mark_eV": -1.2}, "P 3p": {"electrons_per_atom": 3.7, "centre_eV": -2.88, "lower_mark_eV": -3.1, "upper_mark_eV": -2.3}, "Br 4p": {"electrons_per_atom": 5.2, "centre_eV": -6.18, "lower_mark_eV": -6.7, "upper_mark_eV": -5.8}}, "states_at_the_fermi_level_per_eV_per_atom": 0.47, "mean_states_per_eV_per_atom_in_ranges_from_the_fermi_level": {"−1.5 to 0 eV": 0.52, "−0.3 to 0 eV": 0.45, "0 to 0.3 eV": 0.48, "0 to 1.5 eV": 0.79}, "shares_at_the_fermi_level_percent": {"La 5d": 79, "La 4f": 10, "Si 3p": 3, "Br 4p": 2, "P 3p": 1, "the rest": 5}, "states_at_the_fermi_level_per_eV_per_atom_of_its_element": {"La 5d": 0.74, "La 4f": 0.092, "Si 3p": 0.093, "P 3p": 0.037, "Br 4p": 0.044}}, "structure": {"cell": {"a": 7.48, "b": 12.957, "c": 7.758, "beta": 108.76}, "sites": [["La", "4i", 0.2588, 0, 0.7848], ["La", "8j", 0.2369, 0.1655, 0.2148], ["Si", "4g", 0, 0.3335, 0], ["P", "2a", 0, 0, 0], ["Br", "2d", 0, 0.5, 0.5], ["Br", "4h", 0, 0.1684, 0.5]], "relaxed_in": "r²SCAN+rVV10", "starting_structure": "a calculated one from the Alexandria database"}, "ground_state": {"method": "r²SCAN+rVV10", "program": "our DFT code", "energy_above_hull_meV_per_atom": 0, "magnetic_order": "none"}, "notes_on_the_results": {"notes": ["Within 1.5 eV of the Fermi level the density of states, per eV and atom and averaged over about 0.1 eV, is highest (2.02) at the upper end of that range. Within 1.5 eV of the Fermi level it is lowest (0.12) at −1.05 eV."]}, "run_times": {"this_property": ["Our DFT code, r²SCAN+rVV10 single point with density of states (12 atoms, 180 k-points, 1,089-point k-mesh for the density of states): 78 s on 16 vCPUs (Intel Xeon)."]}}